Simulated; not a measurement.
{"formula": "Mg6PdAu5", "space_group": "Immm", "property": "optical response and colour of a metal", "method": {"name": "r²SCAN", "program": "dft", "known_error": "In our tests on 21 metals, its reflectance near 633 nm missed the measured one by 4 percentage points in the median, but by 19 to 28 in copper, TiN and AuAl₂, and in an earlier test by 38 in VN."}, "notes": ["The spectrum is that of independent particles, without local fields or spin–orbit coupling. The free electrons' damping isn't calculated, but taken as 0.1 eV. The transitions between bands are smeared by 0.1 eV, and their lifetimes, which would smooth peaks and dips, are left out.", "A reflectance is a flat surface's at normal incidence, and the colour is that of its mirror reflection in daylight. They and ε are means over polarisations. The film is free-standing and has that mean ε, and the sunlight is AM1.5G. The sphere is far smaller than the wavelength, and a value for a range is a mean over photon energy. The dip is the lowest clear local minimum from 390 to 750 nm, and its place is only rough.", "r²SCAN puts the filled d bands of Au too high, so any transitions from them begin too low, in a true metal by some tenths of an eV.", "The lowest plasmon is taken as the first energy at which ε₁ rises through zero with an ε₂ under 2, or under 5 if that zero is sharp."], "values": {"unscreened_plasma_energy_of_free_electrons_eV": 7.92, "least_unscreened_plasma_energy_over_polarisations_eV": 7.69, "polarisation_of_plasmon_and_onset": "none, as they are those of the mean ε", "lowest_plasmon_eV": null, "interband_onset_eV": null, "reflectance_percent": {"450 nm": 83, "550 nm": 85, "633 nm": 83, "650 nm": 83}, "permittivity_at_633_nm": {"ε1": -26, "ε2": 15}, "dip_in_reflectance": {"wavelength_nm": 740, "reflectance_percent": 81}, "interband_ε2": {"0.5 eV": 43, "0.75 eV": 22, "1 eV": 22, "1.25 eV": 28, "1.5 eV": 24, "2 eV": 13, "3 eV": 3.6, "5 eV": 2.4}, "plasmonic_quality_−ε1/ε2_at_633_nm": 1.8, "colour_CIELAB": {"L*": 94, "a*": -1, "b*": 1, "C*": 2}, "sunlight_absorbed_by_an_opaque_piece_percent": 16, "daylight_through_a_10_nm_film_percent": 26, "width_of_hyperbolic_range_eV": 0.0, "absorption_of_a_small_sphere_in_water_um2_per_um3": {"400 to 700 nm": 11, "700 to 1350 nm": 2.3}, "mean_interband_ε2_from_800_to_2500_nm": 25}, "structure": {"cell": {"a": 4.578, "b": 6.545, "c": 13.749}, "sites": [["Mg", "4g", 0, 0.2471, 0], ["Mg", "8l", 0, 0.2515, 0.3352], ["Pd", "2b", 0, 0.5, 0.5], ["Au", "2c", 0.5, 0.5, 0], ["Au", "4i", 0, 0, 0.1646], ["Au", "4j", 0.5, 0, 0.331]], "relaxed_in": "r²SCAN", "starting_structure": "a calculated one from the Alexandria database"}, "ground_state": {"method": "r²SCAN", "program": "dft", "energy_above_hull_meV_per_atom": 0, "magnetic_order": "none"}, "notes_on_the_results": {"notes": ["The free electrons' plasma energy is 7.92 eV (8.0 along a, 8.0 along b and 7.7 along c). The mean ε₁ first rises through zero at 5.46 eV, but with an ε₂ of 3.3 that is too damped to count as a plasmon. With such a loss a zero counts only if its width is under a fifth of its energy, and this one's width is more than that energy. The mean ε has no plasmon up to 22 eV.", "Up to 8 eV, the mean ε₂ of the transitions between bands has local peaks of 29 at 1.3 eV and 4.0 at 5.8 eV. It is already over 1 at 0.3 eV, the lowest energy that is looked at, so no onset is given.", "Between 0.5 and 5 eV, a small sphere of it in water absorbs with its most prominent peak at 4.16 eV, where its cross-section for each volume is 191 μm² per μm³ and ε is −3.3 + 2.3i. The sphere's plasmon needs ε₁ near −3.5 and a small ε₂.", "From 5.35 eV to 5.72 eV, ε₁ is negative for one polarisation and positive for another, and that is the widest of several such stretches. But to count as hyperbolic it has to be larger in size than ε₂ in both, and no such range is 0.05 eV wide. Within that stretch it comes nearest at 5.66 eV, where ε is 0.09 + 3.6i along a, −0.10 + 3.7i along b and 0.05 + 3.6i along c."]}, "run_times": {"this_property": ["r²SCAN single point with independent-particle optics (12 atoms, 320 k-points, 160-point k-mesh for the optics, 156 bands, k·p interpolation between the k-points): 4.0 min on 4 vCPUs (AMD EPYC)."]}}